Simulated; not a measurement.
{"formula": "Sc6NbTe2", "space_group": "P-62m", "property": "relaxed structure and formation energy", "method": {"name": "r²SCAN", "program": "dft", "known_error": "On compounds other than oxides and halides in our tests, it missed measured formation enthalpies by 0.06 eV per atom and volumes by 1.6% on average. Its competing phases and elements may have used any of our builds. Put on one zero, their energies agreed within 0.13 meV per atom in nine of ten, but about one magnetic run in fifty ended in another state."}, "notes": ["A learned potential took the relaxation's first steps, and DFT finished it. No distortion of lower symmetry was looked for, except any that an order of spins or orbitals brings, so the crystal may be unstable against one.", "The values with spin–orbit coupling rest on a further run, with no atom moved. All the others leave it out.", "The hull is built from a list of measured and predicted phases of these elements, in the same method. Most of those were relaxed by a learned potential and then loosely by DFT, which in a few left the potential's cell as it was.", "In our tests the cohesive energies of 22 transition metals missed by 0.4 eV per atom on average, and a compound carries its elements' errors in proportion.", "The states at the Fermi level are averaged over about 0.1 eV.", "A label such as Sc1 counts that element's sites, in the structure's order.", "Our list of phases has no other structure of this formula, so none was compared."], "values": {"formation_energy_eV_per_atom": -0.604, "energy_above_hull_meV_per_atom": 16, "cohesive_energy_eV_per_atom": 4.51, "band_gap_eV": 0.0, "states_at_fermi_level_per_eV_per_atom": 0.86, "unenhanced_sommerfeld_coefficient_mJ_per_K2_per_mol_of_atoms": 2.02, "density_g_per_cm3": 4.88, "volume_Å3_per_atom": 23.35, "magnetic_order": "none", "formation_energy_with_spin_orbit_eV_per_atom": -0.599, "band_gap_with_spin_orbit_eV": 0.0, "states_at_fermi_level_with_spin_orbit_per_eV_per_atom": 0.85, "dimensions_of_bonding": 3, "is_polar": false, "nearest_neighbours_Å": {"Sc–Nb": 2.75, "Sc–Te": 3.0}, "neighbours": {"Sc1": "1 Nb at 3.04 Å, 4 Te at 3.13 Å and 6 Sc (4 at 3.35 and 2 at 3.49 Å)", "Sc2": "2 Nb at 2.75 Å, 2 Te at 3.00 Å and 8 Sc (2 at 3.17, 4 at 3.35 and 2 at 3.49 Å)", "Nb": "9 Sc (6 at 2.75 and 3 at 3.04 Å) [tricapped trigonal prism]", "Te": "9 Sc (3 at 3.00 and 6 at 3.13 Å)"}, "lowest_mixture_of_other_formulas": [{"formula": "Sc8Te3", "space_group": "C2/m", "share_of_atoms": 0.815, "formation_energy_eV_per_atom": -0.761, "structure_is_from": "the Materials Project"}, {"formula": "Nb", "share_of_atoms": 0.111}, {"formula": "Sc", "share_of_atoms": 0.074}], "energy_above_that_mixture_meV_per_atom": 16}, "structure": {"cell": {"a": 7.688, "c": 4.106}, "sites": [["Sc", "3f", 0.395, 0, 0], ["Sc", "3g", 0.7622, 0, 0.5], ["Nb", "1a", 0, 0, 0], ["Te", "2d", "1/3", "2/3", 0.5]], "relaxed_in": "r²SCAN", "before_relaxation": {"source": "a guess, made by putting other elements into another crystal's structure, and relaxing or resizing it with learned potentials", "space_group": "P-62m", "cell": {"a": 7.655, "c": 4.192}, "sites": [["Sc", "3f", 0.3923, 0, 0], ["Sc", "3g", 0.7634, 0, 0.5], ["Nb", "1a", 0, 0, 0], ["Te", "2d", "1/3", "2/3", 0.5]]}}, "notes_on_the_results": {"notes": ["Through its 4 Te, Sc1 shares edges with 8 Sc, and corners with 16 Sc (Sc–Te–Sc 66 to 139°). Through its 2 Te, Sc2 shares edges with 2 Sc, and corners with 12 Sc (Sc–Te–Sc 66 to 139°). That count leaves out Nb.", "The formation energy is relative to hcp Sc (ferromagnetic in r²SCAN, unlike the real metal; the moments lower that metal by about 40 meV per Sc atom), bcc Nb and trigonal Te.", "The relaxed crystal is itself among the listed phases, one built by analogy with a form of Sc₆IrTe₂.", "No lower state came from starting with parallel or opposed spins."]}, "run_times": {"relaxation_and_ground_state": ["The learned potential PET-MAD, first guess at the structure, which DFT may not use (9 atoms): 8 s on 4 vCPUs (AMD EPYC).", "r²SCAN single point, 14 runs (9 atoms): from 13 s (250 k-points, light settings) to 53 s (250 k-points, spin-polarised, light settings) on 4 vCPUs (AMD EPYC), summing to 6.5 min.", "r²SCAN single point, 4 runs (18 atoms, spin-polarised, light settings): from 17 s (5×5×5 k-mesh) to 42 s (180 k-points) on 16 vCPUs (AMD EPYC), summing to 2.0 min.", "r²SCAN relaxation (9 atoms, 225 k-points, 6 steps): 30 s on 4 vCPUs (AMD EPYC).", "r²SCAN single point with band energies (9 atoms, 250 k-points, bands at 120 k-points): 11 s on 16 vCPUs (AMD EPYC).", "r²SCAN single point with density of states (9 atoms, 112 k-points, 896-point k-mesh for the density of states): 23 s on 4 vCPUs (AMD EPYC).", "r²SCAN+SOC single point with density of states (9 atoms, 112 k-points, 896-point k-mesh for the density of states): 29 s on 16 vCPUs (AMD EPYC).", "Together these used 73 vCPU-minutes."]}}